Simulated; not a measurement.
{"formula": "SrAuScSe3", "space_group": "P2_1/m", "property": "elastic stiffness", "method": {"name": "r²SCAN, from the stresses under strains of about 2% with the atoms relaxed, at 0 K", "program": "dft", "known_error": "In our tests of r²SCAN on semiconductors and insulators without moments, the bulk modulus was typically 6% from the measured one (167 crystals), and the shear modulus 4%, mostly too high (57). The strained cells have tetrahedra with Blöchl's correction."}, "notes": ["The constants are the independent ones, in Voigt's notation, with x along a and y in the plane of a and b.", "The first three moduli are a polycrystal's, as Hill's means of Reuss's and Voigt's bounds, and they give the sound speeds and the Debye temperature. The hydrostatic bulk modulus is a single crystal's, in the limit of zero pressure. The minimum conductivity is Cahill's estimate of what vibrations alone would carry in the same solid fully disordered, at high temperature, and isn't the crystal's.", "An elastically stable crystal can still have unstable vibrations.", "The values leave out spin–orbit coupling."], "caution": "Some of these results are doubtful; see the notes after them.", "values": {"bulk_modulus_GPa": 52.6, "shear_modulus_GPa": 20.2, "young_modulus_GPa": 53.8, "poisson_ratio": 0.33, "elastically_stable": true, "elastic_constants_GPa": {"C11": 63.4, "C12": 28.1, "C13": 50.4, "C22": 110, "C23": 39.7, "C33": 71.9, "C44": 26.1, "C55": 17.9, "C66": 40.7, "C15": -6.7, "C25": 3.2, "C35": 6.2, "C46": 0.8}, "density_g_per_cm3": 6.48, "hydrostatic_bulk_modulus_GPa": 51.6, "bulk_modulus_bounds_GPa": [51.6, 53.6], "shear_modulus_bounds_GPa": [15.0, 25.4], "universal_anisotropy_index": 3.5, "bulk_over_shear_modulus": 2.6, "young_moduli_along_x_y_z_GPa": [21.0, 88.4, 22.3], "linear_compressibilities_along_x_y_z_per_TPa": [11.6, 5.04, 2.8], "longitudinal_sound_speed_km_per_s": 3.5, "transverse_sound_speed_km_per_s": 1.77, "mean_sound_speed_km_per_s": 1.98, "debye_temperature_K": 204, "minimum_lattice_thermal_conductivity_W_per_m_K": 0.47}, "structure": {"cell": {"a": 8.034, "b": 4.033, "c": 9.32, "beta": 105.9}, "sites": [["Sr", "2e", 0.2157, 0.25, 0.2563], ["Au", "2e", 0.1138, 0.25, 0.5823], ["Sc", "2e", 0.6787, 0.25, 0.166], ["Se", "2e", 0.0946, 0.25, 0.8595], ["Se", "2e", 0.5617, 0.25, 0.8623], ["Se", "2e", 0.6982, 0.25, 0.4644]], "relaxed_in": "r²SCAN", "starting_structure": "a calculated one from the Open Quantum Materials Database"}, "ground_state": {"method": "r²SCAN", "program": "dft", "energy_above_hull_meV_per_atom": 66, "magnetic_order": "none"}, "notes_on_the_results": {"notes": ["The crystal is so anisotropic that its polycrystal's shear modulus, and what follows from that, is only a rough guide.", "A strain moves atoms by up to 0.07 Å, so a constant may depend on the strain's size. In one such metal, a shear constant was two fifths lower at a third of the strain, and in another it hardly changed.", "The remaining notes are on the crystal's structure and ground state.", "In r²SCAN, a gap as narrow as this crystal's is often half the real one, or less."]}, "run_times": {"this_property": ["r²SCAN relaxation in a fixed cell for the elastic constants, 9 runs (12 atoms, 896 k-points): from 55 s (7 steps) to 1.8 min (5 steps) on 16 vCPUs, summing to 10 min.", "r²SCAN single point for the elastic constants (12 atoms, 896 k-points): 25 s on 16 vCPUs (AMD EPYC).", "Together these used 2.9 vCPU-hours."]}}